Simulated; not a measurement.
{"material": "amorphous SiO₂/largely crystalline HfO₂ with an oxide layer of 50% Rb and 50% Ta", "family": "dipole layers between amorphous silica and largely crystalline hafnia", "design": {"dopant": "Rb", "codopant": "Ta", "share": 50}, "added_cations_1e14_per_cm2": {"Rb": 3.63, "Ta": 3.63}, "method": "Learned potentials made this structure. NEP89 quenched the two films, and PET-MAD relaxed them, and then, with every mass set to 25 u, melted the middle of the stack at 5000 K, held it at 3200 K for 4.5 ps, cooled it to 1400 K in 9 ps and then to 100 K, and relaxed it. r²SCAN at 500 eV (PAW, Γ point, dipole correction) then relaxed it for up to 12 steps, towards 0.12 eV/Å. Atoms tagged 0 stayed where the potentials put them, and those tagged 2 moved as one body. The undoped stacks' and crystalline oxides' values were calculated beforehand in the DFT code, with the same PAW files. A threshold shift is the vacuum step of a blank, which is the same stack with a layer of HfO₂, less this stack's.", "check_against_measurements": "This method missed its check: for six elements, differences between mean shifts were 0.32 V off, where 0.25 was allowed and predicting no change gives 0.44. That supports a large change's direction, and not its size. The other quantities are unchecked. No measured shift was compared for Rb.", "limits": "There is no silicon channel, gate metal or fixed charge, and the layer was put at the interface by hand. The potentials have no explicit long-range electrostatics. PET-MAD's energies favour large dipoles more than r²SCAN's do, so it probably exaggerates differences between layers. The slab's free faces can set its gap. The melt's height is fixed by an assumed volume for each oxide, which the added thickness mostly repeats.", "note": "This is one small glass. Its step scatters from glass to glass by 0.6 to 1.2 V, depending on the layer, so only the mean of many is a prediction. A state's shares are as the DFT code divides it among the atoms, and another division would give other shares.", "zero_of_the_shifts": "The blank only adds HfO₂ to HfO₂, which should shift nothing, yet its vacuum step lies 0.26 ± 0.05 V from that of the stack with no layer, for an unknown cause. So the zero of these shifts is unsure by about that much, and those from the blank were mostly more negative than the measured ones.", "threshold_shift_of_all_cells_V": {"mean": -1.18, "standard_error": 0.084, "cells": 128, "mean_from_the_stack_with_no_layer": -0.916}, "r2SCAN": {"vacuum_step_hafnia_less_silica_eV": 0.588, "slab_gap_eV": 3.526, "highest_filled_state_shares": {"O": 0.96, "Si": 0.0, "Hf": 0.04, "Rb": 0.0, "Ta": 0.0}, "lowest_empty_state_shares": {"O": 0.71, "Si": 0.2, "Hf": 0.01, "Rb": 0.08, "Ta": 0.0}, "threshold_shift_V": -1.878, "largest_force_left_eV_per_angstrom": 0.111, "dopants": {"Rb": {"effective_coordination_number": 5.1, "oxygen_bond_angstrom": 2.85, "share_of_its_oxygens_on_Si": 0.23, "share_of_its_oxygens_on_Hf": 0.77}, "Ta": {"effective_coordination_number": 5.12, "oxygen_bond_angstrom": 1.938, "share_of_its_oxygens_on_Si": 0.0, "share_of_its_oxygens_on_Hf": 0.89}}, "Si_O_Si_bridges": 47, "oxygens_on_one_Si": 2, "O_O_bonds": 0}, "structure_from_the_learned_potentials": {"cell_angstrom": [10.5, 10.5, 30.0], "elements": "O Si O Si O O O Si Si Si Si O O O O O O O Si O O O O O O O O Si Si O O O Si Si Si Si O O O O O Si O Si Si O O Si O O O Si Si Si O O Si O O O O O O O O O O Si Si O O Si O O O Hf Hf O O O O Hf Hf O O Hf O O O Hf Hf O Hf O O O O O O Hf Hf Hf O Hf Hf O O O O O O O O O Hf Hf Hf O O O O Hf Hf O O O Hf O O Hf O Hf Hf O Hf O O O O Hf O O O O Rb Ta O O Rb O Ta O Rb O O Ta O O O O O Rb O Ta", "tags": "00011100100010000111001100100010110000110000111000011111110011111011111012211122112222122111112111222211121111111112222122222211112121212212222211111111111111111111", "positions_angstrom": [[5.39, 8.342, 5.987], [2.246, 3.444, 6.07], [2.34, 6.485, 8.055], [2.356, 8.981, 11.687], [9.03, 5.221, 10.822], [6.158, 9.27, 12.802], [1.194, 2.421, 5.353], [0.856, 8.887, 6.569], [7.743, 4.413, 10.243], [4.861, 2.137, 6.685], [2.404, 6.354, 6.426], [0.125, 1.775, 7.678], [9.627, 9.566, 10.528], [1.341, 10.381, 6.132], [5.27, 7.155, 8.302], [6.27, 3.005, 6.697], [5.158, 4.375, 8.545], [3.211, 3.624, 10.018], [1.626, 1.378, 11.398], [5.596, 6.743, 12.647], [3.773, 2.955, 5.778], [7.704, 4.504, 8.581], [8.862, 9.788, 13.035], [3.783, 5.047, 12.008], [3.962, 6.274, 6.057], [1.108, 8.76, 8.166], [2.36, 8.1, 10.335], [6.443, 4.4, 7.55], [5.823, 9.786, 6.6], [7.312, 9.922, 6.011], [7.307, 0.334, 10.302], [1.628, 7.661, 5.83], [5.403, 5.184, 12.25], [6.898, 1.684, 11.085], [0.986, 2.712, 8.658], [5.941, 8.342, 9.158], [6.418, 5.698, 6.558], [5.719, 9.681, 8.229], [2.622, 0.09, 11.485], [0.867, 8.905, 12.394], [4.353, 1.982, 8.236], [0.433, 1.247, 6.174], [5.031, 0.62, 6.127], [8.786, 10.09, 6.564], [10.114, 9.905, 12.026], [5.162, 8.395, 10.563], [3.596, 8.509, 12.619], [1.553, 7.498, 9.068], [9.752, 8.802, 6.301], [9.444, 0.815, 5.712], [1.853, 4.984, 5.735], [2.629, 4.097, 11.448], [0.056, 5.185, 10.283], [5.146, 8.199, 12.167], [0.23, 0.922, 12.11], [2.288, 2.655, 12.197], [7.317, 10.229, 13.405], [5.451, 2.303, 10.574], [0.121, 3.906, 9.305], [8.699, 10.322, 8.18], [7.538, 8.323, 9.48], [6.381, 4.98, 10.944], [5.68, 4.109, 13.388], [0.304, 6.634, 9.625], [1.422, 1.716, 9.854], [2.088, 3.343, 7.669], [1.24, 4.929, 11.382], [8.307, 9.762, 9.612], [4.586, 3.084, 9.38], [7.945, 2.868, 10.743], [6.981, 1.195, 12.665], [5.295, 6.881, 6.7], [3.328, 9.384, 18.964], [7.821, 0.609, 24.643], [7.493, 9.359, 22.83], [4.656, 5.826, 20.47], [6.262, 9.514, 16.73], [0.898, 7.677, 20.993], [10.262, 0.614, 24.592], [4.964, 9.365, 22.633], [3.641, 4.134, 20.384], [2.063, 7.704, 19.214], [1.13, 4.109, 23.118], [2.57, 4.107, 24.645], [5.011, 7.613, 24.592], [8.967, 5.859, 24.218], [6.164, 4.068, 20.97], [7.821, 4.109, 24.647], [2.244, 2.359, 22.831], [7.492, 0.689, 19.462], [7.418, 7.666, 19.383], [8.541, 2.466, 19.082], [5.525, 4.371, 15.383], [6.096, 0.572, 20.914], [2.571, 0.608, 24.644], [4.664, 0.321, 16.496], [7.003, 0.803, 17.459], [8.52, 9.459, 19.091], [7.493, 2.36, 22.831], [3.715, 5.858, 24.22], [3.716, 9.357, 24.218], [6.38, 4.11, 23.12], [0.808, 9.392, 18.983], [10.168, 5.862, 20.478], [9.995, 9.39, 20.548], [2.243, 9.359, 22.83], [3.551, 7.536, 20.701], [6.107, 7.712, 20.968], [8.618, 5.858, 18.806], [0.774, 4.111, 20.986], [6.808, 5.85, 15.386], [3.804, 5.581, 15.38], [7.233, 10.141, 14.994], [2.067, 7.738, 16.886], [4.584, 2.399, 20.507], [1.13, 0.609, 23.119], [8.967, 2.359, 24.22], [10.262, 4.114, 24.589], [10.216, 2.366, 22.634], [0.922, 0.59, 21.022], [7.822, 7.609, 24.644], [1.131, 7.609, 23.116], [8.966, 9.359, 24.219], [2.571, 7.607, 24.643], [10.215, 9.368, 22.633], [10.214, 5.868, 22.633], [4.675, 9.339, 20.494], [0.775, 1.953, 18.869], [8.796, 4.248, 20.687], [2.151, 0.541, 19.361], [2.243, 5.857, 22.83], [10.153, 2.414, 20.473], [6.38, 7.609, 23.119], [6.222, 5.831, 19.167], [6.38, 0.608, 23.118], [6.004, 9.254, 18.864], [7.494, 5.858, 22.832], [10.262, 7.614, 24.589], [6.065, 2.535, 19.051], [3.716, 2.358, 24.22], [4.966, 2.364, 22.636], [5.011, 4.113, 24.591], [5.012, 0.61, 24.591], [4.964, 5.867, 22.635], [4.302, 1.141, 13.809], [5.268, 1.946, 17.245], [4.422, 3.614, 16.925], [8.901, 7.575, 20.723], [10.196, 8.661, 16.16], [7.581, 7.804, 17.205], [7.409, 4.153, 19.388], [3.547, 0.624, 20.884], [8.883, 2.254, 16.048], [4.938, 8.172, 16.086], [3.739, 6.396, 18.445], [3.683, 6.944, 16.641], [8.955, 0.69, 20.85], [3.716, 1.741, 18.634], [0.837, 6.16, 18.933], [7.357, 4.186, 17.346], [9.64, 5.771, 15.995], [1.905, 4.059, 17.711], [6.103, 2.449, 15.545], [8.07, 5.93, 16.79]]}, "structure_after_r2SCAN": {"cell_angstrom": [10.5, 10.5, 30.0], "elements": "O Si O Si O O O Si Si Si Si O O O O O O O Si O O O O O O O O Si Si O O O Si Si Si Si O O O O O Si O Si Si O O Si O O O Si Si Si O O Si O O O O O O O O O O Si Si O O Si O O O Hf Hf O O O O Hf Hf O O Hf O O O Hf Hf O Hf O O O O O O Hf Hf Hf O Hf Hf O O O O O O O O O Hf Hf Hf O O O O Hf Hf O O O Hf O O Hf O Hf Hf O Hf O O O O Hf O O O O Rb Ta O O Rb O Ta O Rb O O Ta O O O O O Rb O Ta", "tags": "00011100100010000111001100100010110000110000111000011111110011111011111012211122112222122111112111222211121111111112222122222211112121212212222211111111111111111111", "positions_angstrom": [[5.39, 8.342, 5.987], [2.246, 3.444, 6.07], [2.34, 6.485, 8.055], [2.387, 9.002, 11.672], [9.044, 5.217, 10.825], [6.184, 9.366, 12.917], [1.194, 2.421, 5.353], [0.856, 8.887, 6.569], [7.754, 4.422, 10.242], [4.861, 2.137, 6.685], [2.404, 6.354, 6.426], [0.125, 1.775, 7.678], [9.643, 9.576, 10.51], [1.341, 10.381, 6.132], [5.27, 7.155, 8.302], [6.27, 3.005, 6.697], [5.158, 4.375, 8.545], [3.225, 3.662, 10.012], [1.682, 1.383, 11.388], [5.647, 6.843, 12.585], [3.773, 2.955, 5.778], [7.704, 4.504, 8.581], [8.863, 9.846, 12.984], [3.838, 5.022, 12.047], [3.962, 6.274, 6.057], [1.108, 8.76, 8.166], [2.382, 8.095, 10.322], [6.443, 4.4, 7.55], [5.823, 9.786, 6.6], [7.312, 9.922, 6.011], [7.3, 0.328, 10.277], [1.628, 7.661, 5.83], [5.451, 5.277, 12.256], [6.906, 1.694, 11.038], [0.986, 2.712, 8.658], [5.941, 8.342, 9.158], [6.418, 5.698, 6.558], [5.719, 9.681, 8.229], [2.67, 0.098, 11.425], [0.896, 8.932, 12.359], [4.353, 1.982, 8.236], [0.433, 1.247, 6.174], [5.031, 0.62, 6.127], [8.786, 10.09, 6.564], [10.136, 9.925, 12.013], [5.216, 8.5, 10.58], [3.624, 8.546, 12.61], [1.553, 7.498, 9.068], [9.752, 8.802, 6.301], [9.444, 0.815, 5.712], [1.853, 4.984, 5.735], [2.666, 4.112, 11.457], [0.071, 5.182, 10.293], [5.194, 8.324, 12.197], [0.274, 0.938, 12.075], [2.334, 2.664, 12.193], [7.37, 10.368, 13.434], [5.455, 2.318, 10.556], [0.121, 3.906, 9.305], [8.699, 10.322, 8.18], [7.547, 8.313, 9.445], [6.391, 4.989, 10.935], [5.82, 4.376, 13.499], [0.309, 6.626, 9.616], [1.466, 1.737, 9.842], [2.088, 3.343, 7.669], [1.269, 4.934, 11.378], [8.313, 9.753, 9.614], [4.584, 3.088, 9.381], [7.958, 2.866, 10.676], [6.988, 1.278, 12.613], [5.295, 6.881, 6.7], [4.011, 10.173, 19.203], [8.528, 1.396, 24.864], [8.2, 10.146, 23.05], [5.358, 6.609, 20.703], [6.764, 10.226, 16.974], [1.596, 8.466, 21.211], [10.969, 1.401, 24.813], [5.672, 10.152, 22.854], [4.357, 4.915, 20.611], [2.748, 8.494, 19.454], [1.838, 4.896, 23.339], [3.277, 4.894, 24.866], [5.718, 8.4, 24.812], [9.674, 6.646, 24.439], [6.872, 4.833, 21.177], [8.528, 4.896, 24.868], [2.951, 3.146, 23.051], [8.181, 1.443, 19.648], [8.092, 8.429, 19.605], [9.227, 3.219, 19.316], [5.921, 5.041, 15.427], [6.795, 1.357, 21.115], [3.278, 1.395, 24.865], [5.241, 1.11, 16.788], [7.673, 1.498, 17.596], [9.212, 10.2, 19.276], [8.2, 3.147, 23.052], [4.423, 6.645, 24.44], [4.424, 10.144, 24.439], [7.088, 4.897, 23.34], [1.491, 10.179, 19.211], [10.859, 6.647, 20.702], [10.674, 10.159, 20.774], [2.95, 10.146, 23.051], [4.247, 8.308, 20.917], [6.8, 8.478, 21.183], [9.264, 6.658, 18.989], [1.47, 4.887, 21.177], [7.244, 6.448, 15.604], [4.244, 6.286, 15.522], [7.378, 10.563, 14.999], [2.658, 8.519, 17.094], [5.296, 3.172, 20.744], [1.837, 1.396, 23.34], [9.674, 3.146, 24.441], [10.969, 4.901, 24.809], [10.923, 3.153, 22.855], [1.603, 1.382, 21.243], [8.529, 8.396, 24.865], [1.838, 8.396, 23.337], [9.673, 10.146, 24.44], [3.278, 8.394, 24.863], [10.922, 10.155, 22.853], [10.922, 6.655, 22.854], [5.359, 10.123, 20.738], [1.433, 2.695, 19.07], [9.503, 5.039, 20.893], [2.841, 1.327, 19.602], [2.95, 6.644, 23.051], [10.842, 3.179, 20.694], [7.088, 8.396, 23.339], [6.884, 6.592, 19.352], [7.087, 1.395, 23.339], [6.666, 10.025, 19.097], [8.201, 6.645, 23.053], [10.969, 8.401, 24.81], [6.765, 3.285, 19.246], [4.423, 3.145, 24.441], [5.673, 3.152, 22.857], [5.718, 4.9, 24.812], [5.719, 1.397, 24.811], [5.672, 6.654, 22.855], [4.661, 1.704, 14.185], [5.944, 2.727, 17.471], [5.04, 4.371, 17.102], [9.582, 8.346, 20.942], [10.734, 9.455, 16.73], [8.087, 8.536, 17.391], [8.115, 4.929, 19.609], [4.237, 1.413, 21.122], [9.578, 3.074, 16.335], [5.432, 8.905, 16.297], [4.383, 7.161, 18.636], [4.215, 7.64, 16.826], [9.624, 1.439, 21.049], [4.4, 2.55, 18.878], [1.495, 6.974, 19.139], [8.09, 4.884, 17.608], [10.095, 6.61, 16.116], [2.639, 4.823, 18.129], [6.728, 3.208, 15.751], [8.564, 6.657, 16.983]]}, "run_times": ["melt and quench of 2 cells with the learned potential PET-MAD, 64 runs (164 atoms): 2,657 to 6,683 s each on 4 vCPUs (AMD EPYC, Intel Xeon).", "r²SCAN relaxation, 128 runs (164 atoms): 102 to 1,099 s each on 16 vCPUs (AMD EPYC, Intel Xeon).", "HSE06 single point, 4 runs (164 atoms): 450 to 1,037 s each on 16 vCPUs (AMD EPYC, Intel Xeon)."]}